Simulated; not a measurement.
{"formula": "HgCdTe2", "space_group": "Pmn2_1", "property": "point defect", "of": {"defect": "Te on Hg's site"}, "method": {"name": "DD-RSH-CAM supercell at one k-point, with the atoms held where r²SCAN+rVV10 left them after a search in PBEsol, and corrected for its size", "program": "VASP 6.6.1, with our DFT code for the band gap and the permittivities, and pydefect 0.10.1 for the correction"}, "notes": ["Those differ slightly, which adds to the error of any difference between the runs, and can by itself fail a check.", "Only the nearest neighbours are listed, so longer bonds may be left out.", "The remaining notes are on the crystal's structure and ground state.", "The ground state's two gaps alone don't show whether spin–orbit coupling has inverted the bands.", "With spin–orbit coupling a gap in r²SCAN+rVV10 is usually too narrow, unless the bands are inverted, so it needn't be nearer the real one than the gap without."], "caution": "Some of these results are doubtful; see the notes after them.", "structure": {"cell": {"a": 4.604, "b": 7.965, "c": 7.568}, "sites": [["Hg", "2a", 0, 0.0829, 0], ["Cd", "2a", 0, 0.4177, 0.4997], ["Te", "2a", 0, 0.0841, 0.3739], ["Te", "2a", 0, 0.4173, 0.8729]], "relaxed_in": "r²SCAN+rVV10", "starting_structure": "a calculated one from the Alexandria database"}, "values": {"host_band_gap_eV": 1.0, "stable_charges": [2, 1, 0], "transition_levels": [{"charges": "+2/+1", "above_valence_band_eV": 0.14, "below_conduction_band_eV": 0.85}, {"charges": "+1/0", "above_valence_band_eV": 0.27, "below_conduction_band_eV": 0.73}]}, "ground_state": {"method": "r²SCAN+rVV10", "program": "our DFT code", "energy_above_hull_meV_per_atom": 9, "magnetic_order": "none"}, "notes_on_the_results": {"notes": ["Charges from +4 to −2 were calculated, in a supercell of 48 atoms whose images lie 11.0 Å apart. There, at one mean-value k-point, away from Γ, VASP relaxed 29 defect structures with PBEsol, and then, with r²SCAN+rVV10, the best at each charge that the defect held. A relaxation stops, often at its first step in the second functional, once it is predicted to gain under 4 meV more in the first or 8 meV in the second, and that gain is counted. One that runs out of steps may have up to 50 meV left. The size correction (after Kumagai and Oba) uses a static permittivity of 13.5 to 14.5 by axis, from our DFT code's perturbation theory with r²SCAN. That functional gives this crystal a direct gap of only 0.34 eV, so the permittivity is a rough one, from a coarse k-mesh that avoids the points of high symmetry.", "VASP then ran DD-RSH-CAM on five of the defect's structures and on the perfect cell, with the atoms held. Those are the states that were stable in r²SCAN or might become so, and the hybrid hasn't tested any other charge. The valence-band top is the perfect cell's highest level, moved by r²SCAN's step from its k-point to the true top, and the gap of 1.0 eV is DD-RSH-CAM's by our DFT code. These values leave out spin–orbit coupling, which narrows the ground state's gap by 0.23 eV. DD-RSH-CAM's share of exact exchange falls from 100% at short range to 10% at long range, which is the inverse of the crystal's electronic permittivity, and is half way between at 0.4 Å.", "As the Fermi level rises through the gap, the defect's charge goes from +2 to +1, then 0. (+2/+1) lies 0.14 eV above the valence-band top and 0.85 eV below the conduction-band bottom. (+1/0) lies 0.27 eV above the valence-band top and 0.73 eV below the conduction-band bottom. No negative state was found to be stable in the gap (though the crossing (0/−1) lies only 0.21 eV inside the conduction band).", "Counting from the valence-band top, the study from r²SCAN+rVV10's energies, in HSE06's gap of 0.7 eV, has (+2/+1) at 0.00 eV; (+1/0) at 0.14 eV. That puts (+2/+1) 0.72 eV and (+1/0) 0.58 eV below HSE06's conduction-band bottom.", "At a charge of +2, it has 4 Te at 2.94 to 2.99 Å, where Hg had 4 Te at 2.83 Å. At a charge of +1, with one unpaired electron and 82% of the atoms' spin on two Te, it has 4 Te at 2.92 to 3.39 Å, where Hg had 4 Te at 2.83 Å, and lies 0.7 Å off the site. At a charge of 0, it has 3 Te at 2.92 to 2.97 Å, where Hg had 4 Te at 2.83 Å (of which 1 Te is now 3.70 Å away), and lies 1.1 Å off the site.", "That near the valence-band top, and at so high a charge, (+2/+1) may not lie in the gap at all, given the error of the correction for the cell's size. Not every starting structure settled in the search for a distortion that traps an electron at a charge of +2, so a lower state at a charge of +1 may have been missed.", "The charge +1 is stable by only 0.07 eV, which is within this method's error, so it may not be stable at all.", "Another form of this crystal is 5 meV per atom lower, so this one may be unstable to a distortion that this supercell can't hold.", "The remaining notes are on the crystal's structure and ground state.", "In r²SCAN+rVV10, a gap as narrow as this crystal's is often half the real one, or less."], "on_the_method": {"known_error": "This sort of defect wasn't checked systematically, but donors' levels deeper than 0.1 eV were 0.4 eV from measured ones on average, and anion vacancies' 0.2 eV."}}, "run_times": {"this_property": ["Our DFT code, r²SCAN DFPT permittivity and Born charges with their ground state (8 atoms, 144 k-points, further k-points of its own for the field's response): 83 s on 16 vCPUs (AMD EPYC).", "Our DFT code, RPA@r²SCAN dielectric matrix at one q-point with its ground state (8 atoms, 2 k-points, 1,158 empty bands, 150 eV screening cutoff): 25 s on 16 vCPUs (AMD EPYC).", "Our DFT code, DD-RSH-CAM single point (8 atoms, 54 k-points): 1.9 min on 16 vCPUs (AMD EPYC).", "Our DFT code, r²SCAN single point, 2 runs (8 atoms): 10 s (45 k-points) and 20 s (144 k-points) on 4 vCPUs.", "Our DFT code, r²SCAN single point with band energies (8 atoms, 90 k-points, bands at 111 k-points): 14 s on 16 vCPUs (AMD EPYC).", "Our DFT code, r²SCAN single point with band energies, 2 runs (8 atoms, 90 k-points, bands at 4 k-points): 15 to 18 s each on 4 vCPUs (AMD EPYC).", "Our DFT code, HSE06 single point (8 atoms, 54 k-points): 1.8 min on 16 vCPUs (AMD EPYC).", "Our DFT code, r²SCAN single point with band energies (8 atoms, 72 k-points, bands at 4 k-points): 15 s on 4 vCPUs (AMD EPYC).", "Our DFT code, r²SCAN DFPT permittivity and Born charges with their ground state (8 atoms, 45 k-points): 3.0 min on 16 vCPUs (AMD EPYC).", "Our DFT code, r²SCAN DFPT Γ-point phonons with their ground state (8 atoms, 45 k-points): 15 min on 16 vCPUs (AMD EPYC).", "pydefect, finite-size charge corrections, 38 runs: 1 to 4 s each on 4 vCPUs, summing to 88 s.", "Its runs, timed or not, include those on the perfect crystal, and the semilocal search for the defect's structures."]}}